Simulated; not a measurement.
{"formula": "Na4CoO3", "space_group": "Cc", "property": "band gap", "method": {"name": "HSE06, without phonons or spin–orbit coupling", "program": "dft", "known_error": "In our tests on 44 magnetic insulators of 3d metals, HSE06 missed the measured gap, mostly an edge of absorption, by 0.7 eV on average, and was usually too wide."}, "notes": ["Whether the gap is direct is judged in the zone of the magnetic cell, which is twice as large as the crystal's primitive cell and folds its bands.", "Excitations within a partly filled d shell can absorb light far below this gap.", "The remaining notes are on the crystal's structure and ground state.", "r²SCAN+U can choose the wrong magnetic order, or give one to a crystal that really has none."], "caution": "The crystal's structure or ground state is in some doubt; see the notes after the results.", "values": {"band_gap_eV": 2.76, "gap_type": "indirect, but nearly direct", "least_direct_gap_eV": 2.78, "sizes_of_the_largest_moments_within_atomic_spheres_μB": {"Co": 2.42, "O": 0.16}}, "structure": {"cell": {"a": 10.946, "b": 5.72, "c": 8.093, "beta": 113.68}, "sites": [["Na", "4a", 0, 0.158, 0], ["Na", "4a", 0.1002, 0.2877, 0.7187], ["Na", "4a", 0.1764, 0.1646, 0.4034], ["Na", "4a", 0.4035, 0.1555, 0.8143], ["Co", "4a", 0.2726, 0.3536, 0.1199], ["O", "4a", 0.1048, 0.4946, 0.9773], ["O", "4a", 0.2226, 0.0508, 0.1622], ["O", "4a", 0.4365, 0.4916, 0.2094]], "relaxed_in": "r²SCAN+U (U = 2.3 eV on Co)", "starting_structure": "a measured one from the Crystallography Open Database"}, "ground_state": {"method": "r²SCAN+U", "program": "dft", "energy_above_hull_meV_per_atom": 0, "band_gap_eV": 1.93, "magnetic_order": "antiferromagnetic"}, "notes_on_the_results": {"notes": ["The remaining notes are on the crystal's structure and ground state.", "The crystal's relaxation moved far from the starting structure."]}, "run_times": {"this_property": ["HSE06 single point with band energies (32 atoms, 18 k-points, bands at 6 k-points, spin-polarised): 87 s on 16 vCPUs (AMD EPYC)."]}}